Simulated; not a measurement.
{"formula": "SrMg4AgIn2", "space_group": "R-3m", "property": "plasma frequency and Fermi velocity", "method": {"name": "r²SCAN", "program": "The DFT code and BoltzTraP2 26.3.1", "known_error": "In our tests on 28 metals, its plasma frequencies missed the measured ones by 13% in the median and were mostly too high, most of all in the magnets Fe and FeSn, at 1.7 and 2.6 times the measured."}, "notes": ["BoltzTraP2 interpolated the bands from 319 irreducible k-points. The sums over the Fermi surface are at 300 K, without spin–orbit coupling. The plasma frequency is Drude's, unscreened. All electrons are taken to have one mean free path λ, which isn't calculated. Correlations that make electrons heavier are left out."], "values": {"plasma_frequency_eV": 3.99, "rms_fermi_velocity_1e5_m_per_s": 7.49, "resistivity_times_mean_free_path_1e-16_ohm_m2": 24.6, "lowest_plasma_frequency_eV": 3.79, "highest_plasma_frequency_eV": 4.08, "resistivity_times_mean_free_path_along_best_axis_1e-16_ohm_m2": 23.4, "resistivity_times_mean_free_path_along_worst_axis_1e-16_ohm_m2": 27.5}, "structure": {"cell": {"a": 4.911, "c": 28.399}, "sites": [["Sr", "3a", 0, 0, 0], ["Mg", "6c", 0, 0, 0.1354], ["Mg", "6c", 0, 0, 0.4062], ["Ag", "3b", 0, 0, 0.5], ["In", "6c", 0, 0, 0.2536]], "relaxed_in": "r²SCAN", "starting_structure": "a calculated one from the Alexandria database"}, "ground_state": {"method": "r²SCAN", "program": "dft", "energy_above_hull_meV_per_atom": 106, "magnetic_order": "none"}, "notes_on_the_results": {"notes": ["The plasma frequency is 4.08 eV in the ab plane and 3.79 along c, with a root mean square of 3.99. On their own k-mesh, these sums have 0.27 states per eV and atom at the Fermi level.", "The resistivity times λ is 23.4 × 10⁻¹⁶ Ω m² in the ab plane and 27.5 along c, with a harmonic mean of 24.6."]}, "run_times": {"this_property": ["r²SCAN single point with band energies (8 atoms, 256 k-points, bands at 50 k-points): 15 s on 4 vCPUs (Intel Xeon).", "r²SCAN single point with band energies, 4 runs (8 atoms, 256 k-points): from 11 s to 18 s (both of those: bands at 320 k-points) on 16 vCPUs (Intel Xeon), summing to 54 s.", "BoltzTraP2, band interpolation and Boltzmann transport, 3 runs (8 atoms, 7 bands): from 7 s (50 irreducible k-points) to 10 s (319 irreducible k-points) on 4 vCPUs (AMD EPYC), summing to 24 s.", "Together these used 17 vCPU-minutes."]}}